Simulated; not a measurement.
{"molecule": "Se(SiMe3)2", "what": "The cross section and rate for the ionisation of bis(trimethylsilyl)selenium by electrons, with its polarisability, in the gas", "formula": "C6H18SeSi2", "ligands": {"SiMe3": "trimethylsilyl"}, "about": "Each species is calculated as one molecule in vacuum, in its lowest form found. Molecules are chosen to fill series, and some have never been made.", "series": ["The ions of M(SiMe3)2, in the gas", "The ions of Se(SiMe3)X, in the gas", "The ions of SeX2, in the gas", "The ions of SeH₂₋ₙ(SiMe3)ₙ, in the gas", "The ions of Se(SiMe3)₂₋ₙFₙ, in the gas", "The ions of Se(SiMe3)₂₋ₙClₙ, in the gas"], "method": {"structure": "The lowest form found of the neutral, a singlet, from starts that the learned potential OrbMol-v2 proposed. It was relaxed in ωB97X-D3(BJ), in PySCF.", "cross_section": "The binary-encounter-Bethe (BEB) model of Kim and Rudd (Phys. Rev. A 50, 3954), a formula with no fitted constant, on the binding and kinetic energies of Hartree–Fock orbitals from PySCF 2.15.1. Those are in def2-TZVP. The level with the largest share (96%) of the orbital that ωB97X-D3(BJ)'s ion lacks is moved to ωB97M-V's vertical ionisation energy, as is any that lies above that, and the others keep Hartree–Fock's energies, which are often too deep. The rates depend strongly on those levels, so they're rougher than the peak. It's the total over all the ions that a collision gives, but leaves out excitation followed by autoionisation. Orbitals of like energies are listed together. Atoms beyond Ne have that basis uncontracted, and SBKJC core potentials, after Huo and Kim (Chem. Phys. Lett. 319, 576). Ionisation from those cores is left out.", "on_G₀W₀'s_levels": "The same sum, on ωB97X-D3(BJ)'s orbitals in that basis, with their binding energies from PySCF's G₀W₀ (density-fitted, by analytic continuation), and with no level moved. Each estimates a band of the photoelectron spectrum, without spin–orbit coupling, though beyond about 20 eV a real band often breaks up into satellites. Levels that DFT puts deeper than 40 eV only keep DFT's energies, and are marked so. A level's make-up is Löwdin's, in the free atoms' orbitals.", "dipole_and_polarisability": "ωB97M-V without its VV10 term, in PySCF, with all electrons in x2c-TZVPPall and diffuse functions. The polarisability is the electronic part alone, from the dipole in small static fields."}, "checks_against_measurements": ["On 13 measured peak cross sections of main-group molecules (etchants, CO2 and halides of Si, Ga, Ge and Sn), BEB on Hartree–Fock's levels is off by a mean of 1.54 Å² (20.6%), and it misses the limits that were set beforehand (20% in values, 50% in their differences, and 85% of those with the right sign). Its mean signed error is -9.8%, and its largest is 3.71 Å². Its differences between related molecules are 38% off, and 10 of the 11 that are clearly not zero have the right sign. On those 13, BEB on G₀W₀'s levels is off by 22.7%, and misses the limits too. On 7 more (alcohols, oxides of nitrogen and C2H2), which are too few to judge, the two are off by 12.5% and 20.6%, or 16.1% and 19.5% with a rough value for SiMe4.", "The rates, and the cross sections away from the peak, aren't checked.", "On 240 measured photoelectron bands up to 20 eV, of 50 small closed-shell molecules with no metal (matched in order), G₀W₀ is off by a mean of 0.24 eV (1.6%) and at most 1.0 eV, which passes the limit of 3% that was set beforehand. On 58 measured first bands of closed shells, many with heavy atoms, G₀W₀ is off by a mean of 0.15 eV (1.3%) and at most 0.5 eV, which passes the limit of 3% that was set beforehand. Radicals' aren't checked.", "On 16 measured polarisabilities (of hydrides, halides, three metallocenes and OsO4), ωB97M-V is off by a mean of 0.31 Å³ (3.6%), which passes the limit of 6% that was set beforehand, as do its trends. It had no case like this one, so this counts as unchecked."], "vertical_ionisation_energy_eV": {"ωB97M-V": 8.22, "PBE0-D3(BJ)": 8.1, "r²SCAN-D4": 8.06, "B2GP-PLYP-D3(BJ)": 8.24, "CCSD(T)": 8.37}, "Hartree–Fock_orbitals_[binding_eV,kinetic_eV,electrons]": [[8.9, 17.3, 2, "moved to the ionisation energy"], [10.2, 19.1, 2], [10.9, 23.2, 2], [12.0, 27.6, 4], [12.2, 26.6, 4], [14.5, 26.6, 8], [14.8, 25.5, 4], [15.3, 23.9, 8], [15.8, 22.4, 4], [16.6, 20.1, 2], [17.4, 18.6, 2], [24.1, 15.0, 2], [25.2, 33.0, 8], [26.3, 28.5, 2], [26.8, 24.2, 2], [304.9, 435.9, 12]], "BEB_cross_section_Å²": {"10 eV": 0.539, "12 eV": 1.56, "15 eV": 4.26, "20 eV": 11.0, "30 eV": 20.1, "50 eV": 27.0, "70 eV": 28.0, "100 eV": 26.7, "200 eV": 20.5, "500 eV": 11.7, "1000 eV": 6.99}, "its_peak": {"eV": 68, "Å²": 28.0}, "BEB_rate_coefficient_for_Maxwellian_electrons_m³_per_s": {"kT = 2 eV": {"value": 9.3e-16, "with_the_methods'_highest_and_lowest_ionisation_energies": [8.8e-16, 1e-15]}, "kT = 3 eV": {"value": 6.6e-15, "with_the_methods'_highest_and_lowest_ionisation_energies": [6.4e-15, 6.9e-15]}, "kT = 5 eV": {"value": 4e-14, "with_the_methods'_highest_and_lowest_ionisation_energies": [4e-14, 4.1e-14]}, "kT = 10 eV": {"value": 2e-13, "with_the_methods'_highest_and_lowest_ionisation_energies": [2e-13, 2e-13]}}, "on_G₀W₀'s_levels": {"G₀W₀_levels_[binding_eV,kinetic_eV,electrons,make-up]": [[8.4, 18.3, 2, "85% Se 4p"], [9.7, 20.3, 2, "63% Se 4p"], [10.2, 24.7, 2, "36% Se 4p, 33% C 2p"], [11.0, 29.2, 2, "69% C 2p"], [11.3, 26.7, 6, "59% C 2p"], [13.6, 27.2, 8, "59% C 2p, 38% H 1s"], [13.9, 25.9, 4, "59% C 2p, 36% H 1s"], [14.4, 24.1, 8, "59% C 2p, 34% H 1s"], [14.8, 22.5, 4, "56% C 2p, 32% H 1s"], [15.3, 20.2, 2, "54% C 2p"], [15.9, 18.8, 2, "45% C 2p, 26% Si 3s"], [20.7, 18.6, 2, "52% Se 4s"], [22.1, 33.6, 8, "51% C 2s, 36% H 1s"], [23.0, 21.9, 2, "36% C 2s, 25% H 1s"], [23.0, 28.4, 2, "48% C 2s, 32% H 1s"], [279.0, 435.5, 12, "99% C 1s", "DFT's"]], "BEB_cross_section_Å²": {"10 eV": 0.509, "12 eV": 2.02, "15 eV": 5.58, "20 eV": 13.3, "30 eV": 23.5, "50 eV": 30.6, "70 eV": 31.4, "100 eV": 29.6, "200 eV": 22.5, "500 eV": 12.8, "1000 eV": 7.62}, "its_peak": {"eV": 65, "Å²": 31.4}, "BEB_rate_coefficient_for_Maxwellian_electrons_m³_per_s": {"kT = 2 eV": 1.1e-15, "kT = 3 eV": 8e-15, "kT = 5 eV": 4.9e-14, "kT = 10 eV": 2.4e-13}, "agreement": "Its first level, at 8.40 eV, is 2% above ωB97M-V's vertical ionisation energy without its spin–orbit shift. Its peak is 12% above that on Hartree–Fock's levels, and its rate at kT = 3 eV is 22% above theirs."}, "in_ωB97M-V": {"dipole_moment_D": 1.74, "mean_polarisability_Å³": 23.3}, "atoms_in_ωB97X-D3(BJ)_Å": "Se 0.000 0.000 0.000; C -3.404 0.348 -0.404; Si -1.863 1.304 0.053; C -1.664 2.781 -1.073; C -1.980 1.880 1.827; H -3.397 0.023 -1.455; H -3.517 -0.543 0.232; H -4.289 0.989 -0.258; H -2.540 3.446 -0.989; H -1.562 2.483 -2.126; H -0.767 3.356 -0.796; H -1.063 2.412 2.127; H -2.117 1.027 2.509; H -2.832 2.567 1.955; C -0.820 -0.066 -3.346; Si -0.260 -1.162 -1.938; C 1.440 -1.844 -2.306; C -1.464 -2.572 -1.703; H -0.137 0.787 -3.475; H -1.836 0.326 -3.190; H -0.826 -0.648 -4.282; H 2.163 -1.031 -2.468; H 1.804 -2.462 -1.470; H 1.417 -2.473 -3.211; H -2.472 -2.213 -1.454; H -1.532 -3.174 -2.624; H -1.128 -3.230 -0.886", "run_times": ["ωB97X-D3(BJ) relaxations of a neutral species, with its vibrations, and its single points in four functionals and with spin–orbit coupling, and its ions at that structure, its Hartree–Fock orbitals and its dipole in small fields, in PySCF (27 atoms): 1,340 s on 16 vCPUs (AMD EPYC).", "ωB97X-D3(BJ) single points of a neutral and its cation, with the neutral's Hartree–Fock orbitals and G0W0 levels, in PySCF (27 atoms): 293 s on 16 vCPUs (Intel Xeon)."]}